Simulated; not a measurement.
{"formula": "Y2Zn15Ga2", "space_group": "R-3m", "property": "electric field gradients and quadrupole couplings", "method": {"name": "r²SCAN", "program": "dft", "known_error": "In our tests on 74 crystals, 83 quadrupole couplings of various elements lay typically 10% from the measured ones, and within 25% four times in five, though small ones can be far off."}, "notes": ["The gradients are for atoms at rest. Vzz is the tensor's principal value of largest size. A coupling is the size of eQVzz/h, for the isotope's tabulated quadrupole moment Q (Stone, IAEA, INDC(NDS)-0833, 2021). A site's number counts its element's sites in the structure's order."], "caution": "Some of these results are doubtful; see the notes after them.", "values": {"sites": {"Y": {"Vzz_1e21_V_per_m2": 0.91, "asymmetry": 0.0}, "Zn1": {"Vzz_1e21_V_per_m2": -2.25, "asymmetry": 0.9, "isotope": "67Zn", "quadrupole_coupling_size_MHz": 6.64, "highest_NQR_line_MHz": 1.79}, "Zn2": {"Vzz_1e21_V_per_m2": 3.91, "asymmetry": 0.47, "isotope": "67Zn", "quadrupole_coupling_size_MHz": 11.5, "highest_NQR_line_MHz": 3.33}, "Zn3": {"Vzz_1e21_V_per_m2": 1.0, "asymmetry": 0.18, "isotope": "67Zn", "quadrupole_coupling_size_MHz": 2.95, "highest_NQR_line_MHz": 0.878}, "Ga": {"Vzz_1e21_V_per_m2": -6.95, "asymmetry": 0.0, "Vzz_axis": "along c (towards a neighbouring Ga)", "isotope": "69Ga", "quadrupole_coupling_size_MHz": 28.7, "highest_NQR_line_MHz": 14.4}}}, "structure": {"cell": {"a": 8.954, "c": 12.857}, "sites": [["Y", "6c", 0, 0, 0.3343], ["Zn", "9d", 0.5, 0, 0.5], ["Zn", "18f", 0.3066, 0, 0], ["Zn", "18h", 0.1611, 0.8389, 0.4895], ["Ga", "6c", 0, 0, 0.0986]], "relaxed_in": "r²SCAN", "starting_structure": "a calculated one from the Alexandria database"}, "ground_state": {"method": "r²SCAN", "program": "dft", "energy_above_hull_meV_per_atom": 11, "magnetic_order": "none"}, "notes_on_the_results": {"notes": ["By Löwdin's projections, Ga's p orbital along the axis of Vzz holds 1.02 electrons, and the two across it 1.11 each on average. These counts move charge from anions to cations, so they compare only between sites with like neighbours, and to about 0.03 electron. In our tests an imbalance of under 0.2 electron followed the gradient poorly.", "At Y, Zn1, Zn2 and Zn3, a coarser mesh of k-points may change the gradient by up to a quarter, or by 0.04 × 10²¹ V/m² where it is small.", "Where the asymmetry is near 1, Vzz's sign and axis say little."]}, "run_times": {"this_property": ["r²SCAN single point with electric field gradients, 2 runs (19 atoms): 15 s (400 k-points) and 23 s (720 k-points) on 16 vCPUs (AMD EPYC).", "r²SCAN single point (19 atoms, 400 k-points): 22 s on 16 vCPUs (AMD EPYC).", "Together these used 16 vCPU-minutes."]}}